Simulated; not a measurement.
{"formula": "Ba2BiFeO5", "space_group": "Cmc2_1", "property": "piezoelectric response", "method": {"name": "r²SCAN+U (U = 2.5 eV on Fe), from the Berry phases and stresses of strained cells, the Born charges and the vibrations at Γ, at 0 K", "program": "dft", "known_error": "In our tests of r²SCAN on three crystals like wurtzite, d₃₃ was 2 to 20% from the measured one, and a soft crystal's coefficients, or those whose electrons' and atoms' parts largely cancel, can be much further off; none of those tests was on a magnet."}, "notes": ["The values leave out spin–orbit coupling.", "The remaining notes are on the crystal's structure and ground state.", "In our tests on oxides, the gap in r²SCAN with a U missed measured ones by 0.5 eV on average, and was about as often too wide as too narrow.", "r²SCAN+U can choose the wrong magnetic order, or give one to a crystal that really has none."], "structure": {"cell": {"a": 3.574, "b": 14.567, "c": 12.075}, "sites": [["Ba", "4a", 0, 0.0902, 0], ["Ba", "4a", 0, 0.154, 0.3221], ["Bi", "4a", 0, 0.1973, 0.6031], ["Fe", "4a", 0, 0.4603, 0.2429], ["O", "4a", 0, 0.0099, 0.6876], ["O", "4a", 0, 0.2691, 0.9793], ["O", "4a", 0, 0.3303, 0.2367], ["O", "4a", 0, 0.3342, 0.6517], ["O", "4a", 0, 0.4907, 0.884]], "relaxed_in": "r²SCAN+U (U = 2.5 eV on Fe)", "starting_structure": "a calculated one from the Alexandria database"}, "values": {"largest_longitudinal_e_C_per_m2": null, "largest_longitudinal_d_pC_per_N": null, "largest_shear_d_pC_per_N": null, "size_of_hydrostatic_d_pC_per_N": null, "largest_longitudinal_g_mV_m_per_N": null, "largest_thickness_coupling_k2_percent": null, "largest_shear_thickness_coupling_k2_percent": null, "largest_clamped_film_e31f_C_per_m2": null, "largest_harvesting_figure_GPa": null, "e_C_per_m2": null, "d_pC_per_N": null}, "ground_state": {"method": "r²SCAN+U", "program": "dft", "energy_above_hull_meV_per_atom": 80, "magnetic_order": "antiferromagnetic"}, "notes_on_the_results": {"notes": ["No reliable coefficients were found. A vibration at Γ is imaginary, at 64i cm⁻¹, so in r²SCAN+U the crystal would distort, unless zero-point motion or heat holds it. The response to a strain is given only at a minimum. That vibration's kinetic energy is 50% Bi and 37% O. Moving the atoms along the vibration at 64i cm⁻¹ would lower the space group to Cc."]}, "run_times": {"this_property": ["r²SCAN+U finite-difference Γ-point phonons with their ground state (36 atoms, 36 k-points, spin-polarised): 46 min on 16 vCPUs (Intel Xeon).", "r²SCAN+U single point with Berry-phase polarisation, 55 runs (36 atoms, 48 k-points, spin-polarised): 50 s to 2.9 min each on 16 vCPUs, summing to 97 min.", "HSE06 single point (36 atoms, 8 k-points, spin-polarised): 3.1 min on 16 vCPUs (Intel Xeon).", "HSE06 DFPT permittivity and Born charges with their ground state (36 atoms, 8 k-points, further k-points of its own for the field's response, spin-polarised): 19 min on 32 vCPUs (Intel Xeon).", "Together these used 49 vCPU-hours."]}}